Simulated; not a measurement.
{"formula": "Ti2ICl5", "space_group": "Amm2", "property": "altermagnetism and spin splitting", "method": {"name": "r²SCAN+U+rVV10 (U = 1.4 eV on Ti)", "program": "dft", "known_error": "Its classing of a given order agreed with a second analysis for all 137 antiferromagnets in our tests, and r²SCAN overstated the largest splitting by 40% in the one metal that we set against photoemission (Yang et al., arXiv:2405.12575)."}, "notes": ["These values belong to the calculated collinear order, which may well not be the real one, and another order would have others.", "The remaining notes are on the crystal's structure and ground state.", "In our tests on five chlorides and bromides, the gap in r²SCAN with a U was up to 1.5 eV too narrow.", "r²SCAN+U+rVV10 can choose the wrong magnetic order, or give one to a crystal that really has none.", "A U can give moments to a compound with one d electron that really has none, as it does the metal SrVO₃, and VO₂, whose ions really pair."], "caution": "Some of these results are doubtful; see the notes after them.", "values": {"is_altermagnet": true, "largest_spin_moment_within_a_sphere_μB": 0.75, "wave_type": "d", "mean_splitting_in_the_top_1_eV_of_filled_states_eV": 0.009, "mean_splitting_in_the_bottom_1_eV_of_empty_states_eV": 0.007, "largest_splitting_in_those_filled_states_eV": 0.042, "is_clearly_below_other_sorts_of_order": false, "best_other_order_less_best_altermagnet_meV_per_magnetic_atom": -0.2}, "structure": {"cell": {"a": 5.992, "b": 10.866, "c": 6.699}, "sites": [["Ti", "4c", 0.2529, 0, 0], ["I", "2a", 0, 0, 0.3481], ["Cl", "2b", 0.5, 0, 0.7091], ["Cl", "4d", 0, 0.1523, 0.8601], ["Cl", "4e", 0.5, 0.1564, 0.1342]], "relaxed_in": "r²SCAN+U+rVV10 (U = 1.4 eV on Ti)", "starting_structure": "a calculated one from the Open Quantum Materials Database"}, "ground_state": {"method": "r²SCAN+U+rVV10", "program": "dft", "energy_above_hull_meV_per_atom": 39, "magnetic_order": "antiferromagnetic"}, "notes_on_the_results": {"notes": ["In the calculated order, spins are opposed in all of the Ti–Ti pairs at 2.96 Å and in all at 3.03 Å. The real crystal's pattern can be another.", "It is an altermagnet, of d-wave type. No translation or inversion takes one spin's atoms to the other's, but a twofold rotation does. So the two spins' bands are split, with a sign that changes across two surfaces through Γ. Of the orders that were searched, the best that isn't an altermagnet lies within 0.5 meV per Ti of it, which is too close to rank. That compares the best order of each sort on the structure and k-points of the search's rougher runs, and so leaves out what each gains by relaxing. The two oppose about the same shares of the near pairs of spins, so a list of orders by those shares may show them as one. An order that alternates from cell to cell is no altermagnet. For each of the 5 distinct ways to double the cell, the one that is most like this order was also run, with no atom moved from this order's own relaxed structure. The lowest of those, which alternates across the (011) planes, lies within 0.5 meV per Ti of it, which is too close to rank. The energy that is given for the best other order counts the lowest of the doubled cells too.", "The splittings leave out spin–orbit coupling, and are between each band and the same band of the other spin at its k-point. A mean splitting is over a mesh of 1,009 k-points that is skewed to keep off the planes where symmetry allows no splitting. The largest splitting found in the top 1 eV of the filled states is 0.042 eV, between −0.30 and −0.25 eV from the valence top, at a point near k = (0.26, 0.95, 0.32). Bands are paired in order of energy, which understates a splitting where they cross. Here k is in the reciprocal axes of the conventional cell."]}, "run_times": {"this_property": ["r²SCAN+U+rVV10 single point with band energies (8 atoms, 180 k-points, bands at 504 k-points, spin-polarised): 53 s on 16 vCPUs (Intel Xeon).", "r²SCAN+U+rVV10 single point, 6 runs (spin-polarised): from 25 s to 75 s (both of those: 16 atoms, 96 k-points) on 16 vCPUs (Intel Xeon), summing to 3.8 min.", "Together these used 75 vCPU-minutes."]}}